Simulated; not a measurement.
{"material": "amorphous SiO₂/largely crystalline HfO₂ with an oxide layer of 50% Mg and 50% V, at 3.6×10¹⁴ cations/cm²", "family": "thinner and thicker dipole layers between amorphous silica and largely crystalline hafnia", "design": {"dopant": "V", "codopant": "Mg", "share": 50, "cations": 4}, "added_cations_1e14_per_cm2": {"Mg": 1.81, "V": 1.81}, "method": "Learned potentials made this structure. NEP89 quenched the two films, and PET-MAD relaxed them, and then, with every mass set to 25 u, melted the middle of the stack at 5000 K, held it at 3200 K for 4.5 ps, cooled it to 1400 K in 9 ps and then to 100 K, and relaxed it. r²SCAN at 500 eV (PAW, Γ point, dipole correction) then relaxed it for up to 12 steps, towards 0.12 eV/Å. Atoms tagged 0 stayed where the potentials put them, and those tagged 2 moved as one body. The undoped stacks' and crystalline oxides' values were calculated beforehand in the DFT code, with the same PAW files. A threshold shift is the vacuum step of a blank, which is the same stack with a layer of HfO₂, less this stack's. The blank's layer has as many cations as this one. What HSE06 adds to the blank is taken from a blank with eight. No cell was tested for whether bonds still join the silica to the hafnia.", "check_against_measurements": "At this dose the method failed its check. With La, Al and Y, mean shifts from the blank were 0.165 V off, where predicting no shift gives 0.166, though the three came out in the measured order. From the stack with no layer, which wasn't the check's zero, they were 0.05 V off. The measured values were interpolated or scaled from other doses, and the other elements and quantities are unchecked at this one. Measured with Mg alone, in other stacks: −0.2 V (Ritzenthaler et al., ICICDT 2015) and −0.5 V (Sato et al., VLSI Symposium 2008), both at unknown doses. No measured shift was compared for V.", "limits": "There is no silicon channel, gate metal or fixed charge, and the layer was put at the interface by hand. The potentials have no explicit long-range electrostatics. PET-MAD's energies favour large dipoles more than r²SCAN's do, so it probably exaggerates differences between layers. The slab's free faces can set its gap. The melt's height is fixed by an assumed volume for each oxide, which the added thickness mostly repeats.", "note": "This is one small glass. Its step scatters from glass to glass by 0.6 to 1.2 V, depending on the layer, so only the mean of many is a prediction. A state's shares are as the DFT code divides it among the atoms, and another division would give other shares.", "zero_of_the_shifts": "The blank only adds HfO₂ to HfO₂, which should shift nothing, yet its vacuum step lies 0.21 ± 0.05 V from that of the stack with no layer, for an unknown cause. So the zero of these shifts is unsure by about that much, and those from the blank were mostly more negative than the measured ones. This layer's mean shift is negative from the blank and positive from the stack with no layer, so the calculation doesn't show which way it moves a threshold.", "threshold_shift_of_all_cells_V": {"mean": -0.188, "standard_error": 0.069, "cells": 125, "mean_from_the_stack_with_no_layer": 0.022}, "left_out_of_the_mean_because": "the gap was under 0.2 eV", "r2SCAN": {"vacuum_step_hafnia_less_silica_eV": 0.644, "slab_gap_eV": 0.069, "highest_filled_state_shares": {"O": 0.96, "Si": 0.0, "Hf": 0.04, "Mg": 0.0, "V": 0.0}, "lowest_empty_state_shares": {"O": 0.25, "Si": 0.01, "Hf": 0.02, "Mg": 0.01, "V": 0.72}, "threshold_shift_V": -1.304, "largest_force_left_eV_per_angstrom": 1.01, "dopants": {"Mg": {"effective_coordination_number": 3.69, "oxygen_bond_angstrom": 2.034, "share_of_its_oxygens_on_Si": 0.86, "share_of_its_oxygens_on_Hf": 0.43}, "V": {"effective_coordination_number": 4.23, "oxygen_bond_angstrom": 1.776, "share_of_its_oxygens_on_Si": 0.22, "share_of_its_oxygens_on_Hf": 0.78}}, "Si_O_Si_bridges": 41, "oxygens_on_one_Si": 14, "O_O_bonds": 0}, "structure_from_the_learned_potentials": {"cell_angstrom": [10.5, 10.5, 28.0], "elements": "O O Si O O Si O O O O Si Si O Si O O Si Si Si O Si O O O Si Si O O O O Si Si O O O O Si O O O O O Si O Si Si O Si O O O O Si O O O O O O O O Si O Si Si Si O O Si O O O O O Hf O O O O O O Hf Hf Hf Hf O Hf Hf O O O O O O O Hf O Hf O O O O O O Hf O Hf Hf O O Hf O Hf O O O O O Hf Hf Hf O O Hf O O O Hf O O O Hf Hf O O Hf O O O O Hf Hf O O O O O O O O O Mg V V Mg", "tags": "10011100110111100111001010010100011010000001010000110001011001111111010121122121211112211111222221211221122211222122111111112222111221221211222211111111111", "positions_angstrom": [[1.397, 5.664, 11.947], [4.109, 6.675, 7.422], [1.584, 4.051, 7.945], [10.064, 7.861, 11.673], [7.411, 5.388, 11.015], [0.862, 4.389, 11.005], [2.352, 7.379, 5.669], [8.678, 5.124, 7.562], [3.541, 1.993, 10.068], [8.499, 3.314, 9.56], [1.629, 8.667, 6.389], [7.542, 4.802, 15.548], [3.907, 9.929, 12.589], [1.515, 8.986, 9.495], [6.551, 10.039, 12.517], [1.655, 8.47, 8.016], [7.398, 9.168, 8.478], [3.301, 8.74, 13.555], [9.418, 9.178, 10.849], [4.534, 2.614, 14.515], [3.836, 0.393, 6.247], [2.869, 3.189, 7.477], [1.97, 8.069, 12.897], [0.127, 3.354, 7.781], [4.014, 3.931, 13.714], [7.943, 5.652, 6.198], [7.91, 9.407, 5.378], [0.06, 9.622, 9.803], [6.96, 10.434, 7.558], [1.804, 7.668, 10.352], [5.672, 6.67, 7.842], [6.789, 10.482, 5.937], [5.194, 10.15, 5.697], [2.55, 10.149, 9.81], [4.493, 7.631, 13.766], [5.534, 3.272, 6.603], [1.148, 7.253, 11.762], [0.074, 8.82, 5.901], [6.182, 8.06, 8.538], [6.534, 6.389, 6.51], [7.602, 4.289, 5.326], [2.514, 9.981, 5.995], [3.943, 3.288, 6.248], [5.092, 10.404, 10.243], [9.007, 8.393, 6.104], [5.21, 0.068, 11.869], [3.984, 0.674, 7.852], [2.973, 6.073, 6.416], [8.116, 2.613, 7.229], [3.692, 1.853, 5.493], [9.896, 5.07, 10.69], [1.7, 4.315, 9.583], [9.042, 3.619, 8.077], [3.614, 4.779, 5.594], [7.008, 1.477, 5.293], [5.3, 6.566, 11.328], [8.846, 6.849, 5.551], [0.584, 2.98, 11.696], [8.187, 5.579, 14.27], [8.65, 8.45, 7.702], [5.913, 5.393, 8.81], [3.815, 0.531, 9.429], [9.196, 10.347, 11.972], [8.547, 4.234, 10.899], [4.298, 2.793, 11.211], [5.898, 5.37, 10.426], [6.263, 5.741, 15.837], [5.289, 3.895, 10.644], [7.038, 2.917, 6.063], [8.001, 9.216, 10.01], [1.665, 5.462, 7.167], [5.301, 1.738, 12.041], [0.492, 5.964, 22.701], [6.658, 6.741, 18.443], [2.954, 3.974, 18.57], [8.132, 7.705, 20.692], [5.412, 0.71, 20.887], [2.872, 2.386, 17.016], [8.177, 2.454, 22.646], [7.551, 7.985, 13.526], [0.487, 2.464, 22.706], [3.118, 9.051, 16.937], [8.323, 7.795, 18.548], [9.163, 7.349, 14.773], [1.884, 5.674, 15.866], [0.485, 9.467, 22.707], [6.884, 4.205, 22.274], [5.082, 6.356, 17.422], [9.57, 9.489, 19.003], [2.851, 9.303, 14.984], [6.988, 9.512, 18.122], [8.611, 4.46, 16.747], [8.132, 4.203, 20.688], [8.177, 9.45, 22.652], [5.411, 4.21, 20.884], [1.634, 7.715, 22.278], [0.162, 0.712, 20.89], [3.054, 0.911, 18.62], [2.882, 7.721, 20.691], [1.179, 4.664, 17.51], [9.408, 2.502, 19.023], [8.132, 0.702, 20.694], [5.411, 7.713, 20.886], [6.468, 1.474, 17.075], [4.724, 2.475, 16.465], [0.16, 7.715, 20.891], [4.296, 2.461, 21.173], [6.883, 7.706, 22.277], [7.138, 3.261, 15.13], [4.337, 4.409, 16.995], [1.632, 0.715, 22.281], [8.181, 5.949, 22.647], [9.548, 2.459, 21.175], [2.988, 7.014, 16.779], [5.735, 2.458, 22.701], [2.928, 9.466, 22.651], [4.301, 2.497, 19.044], [5.457, 4.647, 13.35], [9.797, 4.295, 18.3], [6.038, 6.633, 13.2], [8.018, 1.5, 15.832], [1.596, 10.246, 17.643], [8.752, 7.597, 16.602], [10.448, 0.76, 18.457], [2.883, 4.213, 20.688], [2.933, 5.965, 22.642], [2.93, 2.468, 22.65], [9.55, 5.959, 21.175], [2.956, 4.821, 14.5], [4.343, 0.342, 16.801], [9.478, 6.092, 19.014], [9.546, 9.462, 21.178], [6.881, 0.705, 22.278], [8.266, 1.238, 13.818], [5.739, 5.959, 22.698], [4.3, 5.962, 21.169], [9.472, 9.34, 14.34], [0.162, 4.21, 20.89], [3.336, 3.448, 12.316], [1.452, 2.139, 18.994], [1.637, 4.212, 22.276], [4.295, 9.462, 21.176], [5.734, 9.458, 22.704], [2.882, 0.719, 20.694], [0.461, 6.54, 14.955], [8.266, 3.217, 12.107], [9.708, 1.249, 16.686], [3.846, 9.525, 18.879], [7.11, 10.14, 15.438], [3.982, 5.73, 19.018], [5.168, 8.419, 16.639], [9.647, 1.84, 12.258], [6.05, 9.948, 16.86], [8.111, 9.919, 13.505], [6.691, 2.882, 13.199]]}, "structure_after_r2SCAN": {"cell_angstrom": [10.5, 10.5, 28.0], "elements": "O O Si O O Si O O O O Si Si O Si O O Si Si Si O Si O O O Si Si O O O O Si Si O O O O Si O O O O O Si O Si Si O Si O O O O Si O O O O O O O O Si O Si Si Si O O Si O O O O O Hf O O O O O O Hf Hf Hf Hf O Hf Hf O O O O O O O Hf O Hf O O O O O O Hf O Hf Hf O O Hf O Hf O O O O O Hf Hf Hf O O Hf O O O Hf O O O Hf Hf O O Hf O O O O Hf Hf O O O O O O O O O Mg V V Mg", "tags": "10011100110111100111001010010100011010000001010000110001011001111111010121122121211112211111222221211221122211222122111111112222111221221211222211111111111", "positions_angstrom": [[1.435, 5.766, 11.848], [4.109, 6.675, 7.422], [1.584, 4.051, 7.945], [10.103, 7.906, 11.585], [7.461, 5.476, 10.966], [0.882, 4.458, 10.988], [2.352, 7.379, 5.669], [8.678, 5.124, 7.562], [3.603, 2.15, 10.06], [8.513, 3.337, 9.57], [1.629, 8.667, 6.389], [7.182, 4.778, 15.825], [3.782, 10.035, 12.648], [1.519, 9.105, 9.465], [6.456, 10.047, 12.489], [1.655, 8.47, 8.016], [7.398, 9.168, 8.478], [3.2, 8.87, 13.668], [9.431, 9.194, 10.79], [4.288, 2.922, 14.714], [3.836, 0.393, 6.247], [2.869, 3.189, 7.477], [1.911, 8.105, 13.007], [0.127, 3.354, 7.781], [3.839, 4.18, 13.796], [7.943, 5.652, 6.198], [7.91, 9.407, 5.378], [0.024, 9.669, 9.719], [6.96, 10.434, 7.558], [1.944, 7.909, 10.439], [5.672, 6.67, 7.842], [6.789, 10.482, 5.937], [5.194, 10.15, 5.697], [2.412, 10.399, 9.709], [4.451, 7.808, 13.842], [5.534, 3.272, 6.603], [1.193, 7.36, 11.761], [0.074, 8.82, 5.901], [6.182, 8.06, 8.538], [6.534, 6.389, 6.51], [7.602, 4.289, 5.326], [2.514, 9.981, 5.995], [3.943, 3.288, 6.248], [4.975, 10.476, 10.305], [9.007, 8.393, 6.104], [5.099, 0.137, 11.933], [3.984, 0.674, 7.852], [2.973, 6.073, 6.416], [8.116, 2.613, 7.229], [3.692, 1.853, 5.493], [9.922, 5.13, 10.631], [1.718, 4.328, 9.569], [9.042, 3.619, 8.077], [3.614, 4.779, 5.594], [7.008, 1.477, 5.293], [5.302, 6.634, 11.291], [8.846, 6.849, 5.551], [0.567, 3.069, 11.713], [7.41, 6.012, 14.738], [8.65, 8.45, 7.702], [5.913, 5.393, 8.81], [3.778, 0.665, 9.435], [9.223, 10.35, 11.958], [8.577, 4.301, 10.882], [4.288, 2.896, 11.291], [5.934, 5.424, 10.435], [5.768, 4.982, 16.52], [5.4, 3.942, 10.807], [7.038, 2.917, 6.063], [7.991, 9.245, 10.005], [1.665, 5.462, 7.167], [5.215, 1.805, 12.157], [0.158, 6.199, 22.837], [6.311, 6.95, 18.412], [2.41, 4.105, 18.737], [7.798, 7.94, 20.828], [5.078, 0.945, 21.023], [2.538, 2.486, 17.123], [7.842, 2.689, 22.783], [7.602, 8.102, 13.391], [0.153, 2.699, 22.842], [2.784, 9.257, 17.055], [7.937, 8.036, 18.717], [8.916, 7.478, 15.031], [1.679, 5.759, 15.986], [0.151, 9.702, 22.843], [6.55, 4.44, 22.41], [4.652, 6.445, 17.575], [9.217, 9.727, 19.135], [2.702, 9.485, 15.05], [6.593, 9.762, 18.259], [8.393, 4.673, 16.882], [7.798, 4.438, 20.825], [7.842, 9.686, 22.789], [5.077, 4.445, 21.02], [1.3, 7.95, 22.414], [-0.172, 0.947, 21.026], [2.766, 1.105, 18.75], [2.548, 7.956, 20.827], [0.769, 4.88, 17.655], [9.111, 2.702, 19.15], [7.798, 0.937, 20.83], [5.077, 7.948, 21.022], [6.199, 1.776, 17.019], [4.402, 2.83, 16.695], [-0.174, 7.95, 21.027], [3.962, 2.696, 21.309], [6.549, 7.941, 22.413], [7.238, 3.371, 15.008], [3.4, 4.737, 17.001], [1.298, 0.95, 22.417], [7.847, 6.184, 22.783], [9.213, 2.694, 21.312], [2.599, 7.248, 16.858], [5.401, 2.693, 22.837], [2.594, 9.701, 22.788], [3.982, 2.778, 19.108], [5.31, 4.884, 13.465], [9.44, 4.536, 18.509], [5.948, 6.81, 13.178], [7.722, 1.525, 15.849], [1.289, 10.489, 17.772], [8.557, 7.913, 16.808], [10.12, 0.97, 18.605], [2.549, 4.448, 20.824], [2.599, 6.2, 22.778], [2.596, 2.703, 22.786], [9.215, 6.194, 21.311], [2.724, 5.128, 14.429], [4.095, 0.559, 16.952], [9.097, 6.348, 19.168], [9.211, 9.697, 21.315], [6.547, 0.94, 22.414], [8.07, 1.22, 13.76], [5.405, 6.194, 22.834], [3.966, 6.197, 21.306], [9.273, 9.481, 14.5], [-0.173, 4.445, 21.026], [3.311, 3.608, 12.339], [1.175, 2.414, 19.155], [1.303, 4.448, 22.412], [3.961, 9.697, 21.313], [5.4, 9.693, 22.841], [2.548, 0.954, 20.831], [0.099, 6.504, 15.063], [8.273, 3.332, 12.129], [9.343, 1.333, 16.818], [3.509, 9.704, 18.968], [6.769, 10.217, 15.526], [3.681, 5.905, 19.158], [4.829, 8.559, 16.765], [9.628, 1.928, 12.305], [5.687, 10.097, 16.936], [8.086, 9.965, 13.396], [6.636, 3.078, 13.163]]}, "run_times": ["melt and quench of 2 cells with the learned potential PET-MAD, 64 runs (155 atoms): 1,816 to 5,618 s each on 4 vCPUs (AMD EPYC, Intel Xeon).", "r²SCAN relaxation, 128 runs (155 atoms): 90 to 798 s each on 16 vCPUs (AMD EPYC, Intel Xeon).", "HSE06 single point, 4 runs (155 atoms): 434 to 780 s each on 16 vCPUs (AMD EPYC)."]}